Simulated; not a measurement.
{"formula": "Sr3La3ScTe8", "space_group": "R-3m", "property": "electric field gradients and quadrupole couplings", "method": {"name": "r²SCAN+rVV10", "program": "dft", "known_error": "In our tests on 74 crystals, 83 quadrupole couplings of various elements lay typically 10% from the measured ones, and within 25% four times in five, though small ones can be far off."}, "notes": ["The gradients are for atoms at rest. Vzz is the tensor's principal value of largest size. A coupling is the size of eQVzz/h, for the isotope's tabulated quadrupole moment Q (Stone, IAEA, INDC(NDS)-0833, 2021). A site's number counts its element's sites in the structure's order.", "Spin–orbit coupling is left out, which can move the gradients at and beside Te. In our tests it moved some heavy elements' by next to nothing, and Bi's in Bi₂Se₃ by over half."], "caution": "Some of these results are doubtful; see the notes after them.", "structure": {"cell": {"a": 9.082, "c": 22.951}, "sites": [["Sr", "9d", 0.5, 0, 0.5], ["La", "9e", 0.5, 0, 0], ["Sc", "3a", 0, 0, 0], ["Te", "6c", 0, 0, 0.2509], ["Te", "18h", 0.157, 0.843, 0.0765]], "relaxed_in": "r²SCAN+rVV10", "starting_structure": "a calculated one from the Alexandria database"}, "values": {"sites": {"Sr": {"Vzz_1e21_V_per_m2": -1.08, "asymmetry": 0.52, "isotope": "87Sr", "quadrupole_coupling_size_MHz": 7.99, "highest_NQR_line_MHz": 1.3}, "La": {"Vzz_1e21_V_per_m2": -1.76, "asymmetry": 0.27, "isotope": "139La", "quadrupole_coupling_size_MHz": 8.76, "highest_NQR_line_MHz": 1.86}, "Sc": {"Vzz_1e21_V_per_m2": -0.44, "asymmetry": 0.0, "Vzz_axis": "along c", "isotope": "45Sc", "quadrupole_coupling_size_MHz": 2.32, "highest_NQR_line_MHz": 0.496}, "Te1": {"Vzz_1e21_V_per_m2": 0.73, "asymmetry": 0.0}, "Te2": {"Vzz_1e21_V_per_m2": 4.57, "asymmetry": 0.19}}}, "ground_state": {"method": "r²SCAN+rVV10", "program": "dft", "energy_above_hull_meV_per_atom": 57, "magnetic_order": "none"}, "notes_on_the_results": {"notes": ["At Sc, a coarser mesh of k-points changes the gradient by 12%.", "At Sr, La, Te1 and Te2, a coarser mesh of k-points may change the gradient by up to a quarter, or by 0.04 × 10²¹ V/m² where it is small.", "The remaining notes are on the crystal's structure and ground state.", "The ground state's Fermi level lies about 0.7 eV above a gap of about 1.3 eV, with 2 electrons between them for every 15 atoms."]}, "run_times": {"this_property": ["r²SCAN+rVV10 single point with electric field gradients, 2 runs (15 atoms): 20 s (7×7×7 k-mesh) and 26 s (6×6×6 k-mesh) on 16 vCPUs (AMD EPYC)."]}}